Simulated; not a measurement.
{"formula": "CsPrS2", "space_group": "R-3m", "property": "electric field gradients and quadrupole couplings", "method": {"name": "r²SCAN+rVV10", "program": "our DFT code", "known_error": "In our tests on 74 crystals, 83 quadrupole couplings of various elements lay typically 10% from the measured ones, and within 25% four times in five, though small ones can be far off."}, "notes": ["The gradients are for atoms at rest. Vzz is the tensor's principal value of largest size. A coupling is the size of eQVzz/h, for the isotope's tabulated quadrupole moment Q (Stone, IAEA, INDC(NDS)-0833, 2021).", "Any hyperfine field from the 4f moments of Pr is left out.", "The remaining notes are on the crystal's structure and ground state.", "Pr is calculated as trivalent, with its 4f electrons held in the core, so their moment and levels are left out. Its PAW file is pslibrary's, regenerated with an added f projector that was set by agreement with VASP.", "The gap in r²SCAN+rVV10 is usually too narrow, but the 4f levels that are left out, above all Pr's and Tb's, can really lie inside a wide gap, and make the real one narrower still."], "values": {"sites": {"Cs": {"Vzz_1e21_V_per_m2": -14.4, "asymmetry": 0.0, "isotope": "133Cs", "quadrupole_coupling_size_MHz": 1.19, "highest_NQR_line_MHz": 0.256}, "Pr": {"Vzz_1e21_V_per_m2": null}, "S": {"Vzz_1e21_V_per_m2": 0.0}}}, "structure": {"cell": {"a": 4.242, "c": 24.194}, "sites": [["Cs", "3a", 0, 0, 0], ["Pr", "3b", 0, 0, 0.5], ["S", "6c", 0, 0, 0.23]], "relaxed_in": "r²SCAN+rVV10", "starting_structure": "a calculated one from the Materials Project"}, "ground_state": {"method": "r²SCAN+rVV10", "program": "our DFT code", "energy_above_hull_meV_per_atom": 0, "magnetic_order_without_4f_moments": "none"}, "notes_on_the_results": {"notes": ["In 10²¹ V/m², Vzz comes out as +4.81 (asymmetry 0.00) at Pr. That isn't given as a value, since the 4f electrons are frozen as a round shell, which leaves out their own gradient.", "At S, Vzz is under 0.005 in size, and is counted as zero."]}, "run_times": {"this_property": ["Our DFT code, r²SCAN+rVV10 single point with electric field gradients (4 atoms, 392 k-points): 8 s on 4 vCPUs (AMD EPYC)."]}}